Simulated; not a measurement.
{"film": "amorphous In–Ga–Zn oxide (In:Ga:Zn = 1:3:2)", "defect": "two H in an oxygen vacancy", "method": "Plane-wave PAW DFT in VASP 6.6.1, with the potentials In_d, Ga_d_GW, Zn, O and H, at 450 eV, in a periodic amorphous cell of about 72 metal atoms, made self-consistent at the one k-point (¼, ¼, ¼). Each run begins with a rough one in PBEsol, which in a charged cell gives a BRMIX warning, as it starts from neutral atoms. Every run is a single point at a structure that r²SCAN relaxed in our DFT code, in a cell that a learned potential had quenched. A defect's structure is a minimum from a search about one site. It needn't be the lowest there, nor its charge the stable one. The cell has one defect for about 100 O, and a uniform background cancels any charge. Its O are matched to the perfect film's by the least movement, which also names any vacant site, and a distance from the defect is from the nearest of that site and its H. r²SCAN and LAK are meta-GGAs, and HSE06 is a screened hybrid. A shift is a core electron's binding energy, as XPS sees it, less its element's mean in the perfect cell. An initial-state shift has no hole, and is that of the depth of r²SCAN's 1s level, for the metals too. A shift with the hole comes from the cost in total energy of taking an electron from one atom's O 1s, In 3d, Ga 2p or Zn 2p shell and out of the cell, while the valence electrons relax, without spin, and the atoms and the other core electrons are held. That cost less the 1s level's depth is set against its mean over eight O, or two atoms of that metal, drawn at random from the perfect cell, and the difference is added to the initial-state shift. A defect's cell is aligned with the perfect one on the levels of the half of the atoms that lie furthest from the defect. The atoms described are any hydroxyl's O, the nearest metal to any H on metal and, where electrons are trapped, the nearby metal or pair of metals whose spheres gain most s electrons in r²SCAN. Beside an H, those must also match the metals that hold the electrons in our DFT code. If that leaves no O or no metal, the most changed one is added, which is that within 4 Å whose 1s level the defect moves most, up or down. In, Ga and Zn count as bonded to O within 2.65, 2.35 and 2.5 Å, and to H within 2.45, 2.2 and 2.25, and H to O within 1.3.", "film's_making": "The film is modelled by 8 cubic, periodic and stoichiometric cells of 168 atoms, with no surface and no hydrogen of their own. A learned potential cooled each from a melt, at 10 K/ps from 1,900 to 700 K, at no pressure. r²SCAN relaxed the cells to zero pressure, though a cube keeps a shear stress of about 1 GPa, and aged them: it put a vacancy (neutral, and +2) or a proton at each O, or a hydride beside each metal atom, relaxed, undid that and relaxed again, and kept any form that was over 0.04 eV lower with no O–O or metal–metal bond. A wider search can still find lower ones. A sputtered or ALD film isn't made so, and its structure may differ.", "known_errors": "An initial-state shift can have the wrong sign beside a defect: in our first 450 or so defects, r²SCAN's hole added 0.4 to 1.0 eV at a hydroxyl, and took 0.3 to 1.0 eV from a metal with trapped electrons, 0.2 ± 0.1 from a hydride's metal and 0.1 ± 0.2 from an O beside a vacancy. Beside a charged defect that was alone, with no free carriers, the shifts would be roughly 0.2 eV higher for each positive charge and lower for each negative one, which can be 100% of them, and that isn't added. The few drawn atoms leave the zero of the shifts with a hole unsure by about 0.04 eV, or 8% of a shift of 0.5 eV. In five defects' cells, a cutoff of 600 eV or four k-points moved r²SCAN's shifts by at most 0.01 eV, or 2% of their mean size. Between gases, such shifts were within about 5% of those of PySCF with all electrons, though each metal had only two or three gases. No larger cell was tried, and no second code has repeated a film.", "lab_check": "Against hydroxyls' measured O 1s shifts in eight crystalline hydroxides and oxyhydroxides, r²SCAN's were 14% (0.16 eV) off on average, mostly too small, which passes our bar of 25%. LAK's and HSE06's were 12% off. In amorphous InGaZnO₄, ZnGa₂O₄ and ZnAl₂O₄, seven separations of O 1s from a metal's line, less the same in that metal's own oxide, were 92% (0.23 eV) off in r²SCAN, which misses that bar, though the sources themselves scatter by 0.1 to 0.3 eV. The shifts of metal–metal bonds in GaSe and InSe had the right sign and were 33% too small, but are too few for a test. No shift at a vacancy or a hydride was checked.", "series": "XPS shifts: pairs of H in oxygen vacancies in amorphous In–Ga–Zn oxide (In:Ga:Zn = 1:3:2)", "cell": {"name": "cell 3, site 142", "atoms_with_no_defect": "In12 Ga36 Zn24 O96", "side_Å": 12.78, "film's_density_g/cm³": 5.48}, "charge": "0", "hydrogen_is": "two H on metals", "metals_about_the_vacant_site_in_the_perfect_film": "In2GaZn", "atoms_within_4_Å_of_the_defect_or_described_below,_by_their_numbers_in_this_cell,_xyz_in_Å": "the vacant site: 0.35 -0.57 -1.32; H 167: 0.00 0.00 0.00; H 168: 0.55 -0.86 -2.07; In 9: 1.44 0.51 -0.93; Ga 28: -0.40 -2.13 -1.64; In 11: -0.50 0.38 1.68; O 114: -1.11 1.69 -1.22; O 125: 1.50 -0.62 1.95; O 127: -2.08 -1.43 -1.39; O 115: 2.45 -2.68 -1.71; Zn 48: -2.00 0.29 -2.26; O 102: -2.23 -0.70 1.33; O 82: -0.26 -3.24 -3.10; O 152: 2.07 1.86 0.68; O 149: -0.06 -3.17 -0.16; O 129: 1.31 1.99 -2.41; O 122: -1.68 -0.46 -4.05; O 95: 1.27 0.11 -4.88; O 83: 3.39 -0.13 -0.87; O 101: -1.82 2.21 1.54; Ga 34: 2.18 1.06 2.33; In 5: 1.71 -3.81 -3.31; Ga 31: 3.92 -1.62 -1.79; In 4: -0.51 1.07 -4.80; Ga 12: -2.40 2.56 -0.20; Zn 54: -1.54 -2.55 -4.48; Ga 17: -3.14 -1.78 0.14; O 89: -0.70 -0.70 3.52; O 116: 0.56 1.71 3.20; Ga 21: -0.20 3.06 -2.11; In 6: 1.86 -3.90 -0.03; Ga 22: 1.03 -1.77 3.35", "about_this_form": ["This form is a minimum in r²SCAN, but not in HSE06. Relaxing it in HSE06 in our DFT code led to another structure, with a move of 0.6 Å. All values here, HSE06's included, are at r²SCAN's structure.", "The film doesn't go back once this defect is undone, so its changes include a lasting rearrangement."], "atoms": [{"line": "O 1s of atom 95", "is": "the most changed O within 4 Å", "neighbours_(and_how_many_O_each_metal_has)": "Ga at 1.89 Å (5 O), Zn at 1.97 Å (4 O), In at 2.02 Å (4 O)", "from_the_defect_Å": 3.06, "in_the_perfect_film": "Ga at 1.99 Å (5 O), Zn at 2.08 Å (4 O), In at 2.10 Å (5 O), In at 2.18 Å (5 O)", "moved_from_there_Å": 0.42, "initial-state_shift_in_r²SCAN_eV": -0.41, "of_which_the_change_from_the_perfect_film_eV": -0.67, "shift_with_the_hole_eV": {"r²SCAN": -0.43, "LAK": -0.44, "HSE06": -0.43}}, {"line": "In 3d of atom 9", "is": "the nearest metal to an H on metal", "neighbours": "O at 2.05, 2.10 and 2.20 Å; H at 1.79 and 1.99 Å; nearest metal Zn at 3.08 Å", "from_the_defect_Å": 1.58, "in_the_perfect_film": "O at 2.06, 2.07, 2.10, 2.13 and 2.55 Å; nearest metal Ga at 2.93 Å", "moved_from_there_Å": 1.67, "initial-state_shift_in_r²SCAN_eV": 0.55, "of_which_the_change_from_the_perfect_film_eV": 0.23, "shift_with_the_hole_eV": {"r²SCAN": 0.24, "LAK": 0.22, "HSE06": 0.31}}, {"line": "Ga 2p of atom 28", "is": "the nearest metal to an H on metal", "neighbours": "O at 1.84, 1.84 and 1.84 Å; H at 1.64 Å; nearest metal Zn at 2.97 Å", "from_the_defect_Å": 1.64, "in_the_perfect_film": "O at 1.82, 1.83, 1.85 and 1.85 Å; nearest metal Zn at 2.87 Å", "moved_from_there_Å": 0.18, "initial-state_shift_in_r²SCAN_eV": 0.1, "of_which_the_change_from_the_perfect_film_eV": 0.51, "shift_with_the_hole_eV": {"r²SCAN": -0.11, "LAK": -0.14, "HSE06": -0.14}}], "other_atoms_within_4_Å": {"columns": "the atom (and its neighbours), its distance from the defect in Å, its initial-state shift in r²SCAN, and the change in that from the perfect film, in eV", "rows": ["In 11 (5 O and 1 H, was 5 O) 1.79 0.27 0.08", "O 114 (Ga2Zn, was InGa2Zn) 2.36 0.26 -0.37", "O 125 (InGa2) 2.54 -0.35 -0.02", "O 127 (Ga2Zn) 2.58 -0.07 0.31", "O 115 (In2Ga) 2.66 -0.01 -0.06", "Zn 48 (4 O, was 5 O) 2.67 0.25 0.28", "O 102 (InGa2) 2.69 -0.37 -0.15", "O 82 (InGaZn) 2.72 -0.06 0.05", "O 152 (InGaZn2, was InGaZn) 2.87 0.17 0.33", "O 149 (InGaZn) 2.88 0.14 0.12", "O 129 (InGa2) 2.94 0.20 0.03", "O 122 (InZn3) 3.01 -0.23 0.26", "O 83 (InGaZn) 3.11 0.05 0.10", "O 101 (InGa2Zn, was Ga2Zn) 3.25 0.95 0.66", "Ga 34 (4 O) 3.36 0.19 0.27", "In 5 (5 O) 3.40 0.02 0.07", "Ga 31 (4 O) 3.47 0.00 -0.17", "In 4 (4 O, was 5 O) 3.51 0.33 0.01", "Ga 12 (4 O) 3.51 0.43 0.17", "Zn 54 (5 O) 3.61 -0.61 0.07", "Ga 17 (4 O, was 5 O) 3.61 -0.41 0.11", "O 89 (InGa3, was Ga3) 3.65 -0.34 0.41", "O 116 (InGa2Zn, was Ga2Zn) 3.67 0.53 0.48", "Ga 21 (4 O) 3.72 0.29 -0.04", "In 6 (5 O) 3.89 0.01 -0.07", "Ga 22 (5 O) 3.93 -0.05 0.15"]}, "initial-state_shifts_in_r²SCAN_of_the_cell's_95_O": {"mean_change_from_the_perfect_film_of_the_15_within_4_Å_eV": 0.1, "greatest_eV": {"here": 1.02, "at_the_same_sites_in_the_perfect_film": 0.83}, "number_over_+0.8_eV": {"here": 2, "at_the_same_sites_in_the_perfect_film": 1}}, "mean_seconds_for_one_hole_on_16_vCPUs,_with_the_last_two_starting_from_r²SCAN's_orbitals": {"the start in PBEsol": 270, "r²SCAN": 463, "LAK": 476, "HSE06": 2689}, "run_times": ["r²SCAN ground state, with core levels and field gradients, in VASP, 2 runs (168 to 169 atoms): 757 to 761 s each on 16 vCPUs (AMD EPYC).", "single points with a core hole in r²SCAN, then LAK, then HSE06, in VASP, 3 runs (169 atoms): 3,591 to 4,161 s each on 16 vCPUs (AMD EPYC, Intel Xeon).", "LAK ground state, with core levels and field gradients, in VASP (169 atoms): 689 s on 16 vCPUs (Intel Xeon).", "HSE06 ground state, with core levels and field gradients, in VASP (169 atoms): 2,878 s on 16 vCPUs (AMD EPYC)."]}